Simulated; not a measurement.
{"conductor": "NiSi (MnP type)", "space_group": "Pnma", "grain_boundary": "asymmetric 104° boundary (2 -3 5)/(-1 0 -1)", "guest": "O", "series": ["One O atom in each repeat of the asymmetric 104° boundary (2 -3 5)/(-1 0 -1) of NiSi (MnP type)"], "method_of_the_energies": "Plane-wave PAW DFT in our DFT code, at 0 K, without vibrations or spin–orbit coupling. The periodic cell has 322 atoms, and two boundaries about 15 Å apart, which an inversion makes alike. r²SCAN relaxed its atoms (to 0.015 eV/Å, on a coarser mesh, and without the program's test for saddles) and its third vector. The energies are single points on a mesh of 16 k-points in the whole zone, in a single layer along the normal, with a Gaussian smearing of 0.15 eV extrapolated to none, and with the search for lower electronic states on. Those in PBEsol and RPBE are on r²SCAN's structures, scaled evenly to each method's own bulk volume. The plane waves fade out smoothly around 540 eV in r²SCAN, 510 eV in PBEsol and 510 eV in RPBE. The segregation energy is the cost of moving the guest to the boundary from the perfect crystal, so a negative one favours the boundary. In the perfect crystal the guest is taken as an added atom, and has the lowest of 4 forms that r²SCAN relaxed, in holes that a learned potential proposed, or from starts based on forms that our separate searches had found in other cells. That cell is fixed, and has 144 sites and 74 k-points. Any of the host's formula units that are gained or lost count at the bulk's energy. The clean boundary has the same cutoffs and k-points.", "method_of_the_resistance": "Landauer transmission at zero bias between two semi-infinite perfect crystals, from plane-wave PAW DFT in our DFT code, in r²SCAN, PBEsol and LAK (the meta-GGA of Lebeda, Aschebrock and Kümmel), all on one structure. The junction's potential comes from a slab of 482 atoms, with about 15 Å or more of each crystal, k-points that span 38 Å or more, a Gaussian smearing of 0.1 eV and no search for lower electronic states. Each crystal's potential comes from a bulk run of its own. The plane waves fade out smoothly around 540 eV in r²SCAN, 510 eV in PBEsol and 570 eV in LAK. The conductance per area, G, is averaged over the electrons' energies at 300 K, with the atoms at rest, and is summed over 38 inequivalent k-points in r²SCAN, on a fixed mesh of 12×6. With G₁ and G₂ the perfect crystals' ballistic conductances, the specific resistance is 1/G − (1/G₁ + 1/G₂)/2, a formula that takes the arriving electrons' directions to be randomised. 1 fΩ m² is 10⁻¹⁵ Ω m². The junction is one boundary of the periodic cell, cut midway to the next on each side, and not relaxed again. The program's second, refined self-consistent run was left out.", "structure_found_by": "The clean boundary is the lowest that r²SCAN relaxed after a search on learned potentials. The learned potential PET-MAD relaxed one O atom in each of 259 of the boundary's holes, which gave 156 unlike sites that lie within 4 Å of its plane and beside a disturbed atom. This series takes that potential's three lowest, and others spread evenly over its ranks. This one was number 111 from the lowest, and r²SCAN relaxed it, with no annealing. The guests repeat with the cell.", "tests": "For three lone O and C atoms at such boundaries in Ru and Cu, finer meshes at the boundary changed the segregation energy by at most 0.025 eV (2.5%). A finer sum over k-points, with 15 Å of each crystal in place of 11, changed the added resistance by at most 3% of itself. Thicker grains weren't tested with a guest. Without one, grains about 1.7 times as thick changed the resistance by 7% in MoSi2, by 4% in Cu and by under 2% in seven other conductors. On 15 ordered grain boundaries in 11 conductors, 25 Å of each crystal in the slab changed the resistance by at most 0.5%. As a second code, SIESTA with TBtrans repeated 21 of our smaller general boundaries and faults in PBEsol, on the same structures and by the same formula. Of those, 9 had guests, and all were drawn at random. Our DFT code's whole resistance differed from SIESTA's by a median 0.9%, and by at most 19%.", "lab_check": "We found no usable measurement of what a known amount of an impurity adds to a boundary's resistance. On elemental metals' clean boundaries this method missed its lab check, as in earlier studies, since real polycrystals resisted up to several times as much. These energies haven't been compared with measurements.", "geometry": {"chosen": "At random, from the boundaries with unlike planes on the two sides that fit a small periodic cell, are turned by over 15° and lie over 10° from a symmetric one. It stands for a general boundary, but isn't a draw from a real film's.", "lower grain": {"plane": "(2 -3 5)", "along_x": "[1 -1 -1]"}, "upper grain": {"plane": "(-1 0 -1)", "along_x": "[1 -1 -1]"}, "disorientation_deg": 104, "that_smallest_equivalent_rotation's_axis_from_the_boundary's_normal_deg": 90, "largest_strain_of_either_grain_in_the_plane_percent": 0.02, "r²SCAN_lattice_constants_A": [5.111, 3.345, 5.569]}, "doubts": ["Some of these results are doubtful; see the notes after them."], "guests_per_nm2": 0.79, "segregation_energy_eV": {"r²SCAN": -0.23, "PBEsol": -0.38, "RPBE": -0.19}, "resistance": {"r²SCAN": {"specific_resistance_fOhm_m2": 2.13, "conductance_per_fOhm_m2": 0.2633, "perfect_crystal's_ballistic_conductance_per_fOhm_m2": {"lower grain": 0.578, "upper grain": 0.624}, "percent_of_channels_reflected": {"lower grain": 54.4, "upper grain": 57.8}, "percent_that_must_reflect_for_want_of_a_channel_at_the_same_wavevector_of_this_cell": {"lower grain": 2.0, "upper grain": 9.0}, "change_in_the_resistance_on_every_other_k_point_percent": -1.5}, "PBEsol": {"specific_resistance_fOhm_m2": 2.05, "conductance_per_fOhm_m2": 0.2707, "perfect_crystal's_ballistic_conductance_per_fOhm_m2": {"lower grain": 0.584, "upper grain": 0.632}, "percent_of_channels_reflected": {"lower grain": 53.6, "upper grain": 57.2}, "percent_that_must_reflect_for_want_of_a_channel_at_the_same_wavevector_of_this_cell": {"lower grain": 2.0, "upper grain": 10.0}, "change_in_the_resistance_on_every_other_k_point_percent": -0.6}, "LAK": {"specific_resistance_fOhm_m2": 2.2, "conductance_per_fOhm_m2": 0.2579, "perfect_crystal's_ballistic_conductance_per_fOhm_m2": {"lower grain": 0.574, "upper grain": 0.617}, "percent_of_channels_reflected": {"lower grain": 55.1, "upper grain": 58.2}, "percent_that_must_reflect_for_want_of_a_channel_at_the_same_wavevector_of_this_cell": {"lower grain": 2.0, "upper grain": 9.0}, "change_in_the_resistance_on_every_other_k_point_percent": -1.6}}, "its_range_across_methods_as_percent_of_their_mean": 7.1, "resistivity_that_one_such_boundary_across_a_line_every_10_nm_would_add_uOhm_cm": {"r²SCAN": 21.3, "PBEsol": 20.5, "LAK": 22.0}, "the_clean_boundary": {"r²SCAN_energy_J_m2": 0.93, "specific_resistance_fOhm_m2": {"r²SCAN": 1.94, "PBEsol": 1.85, "LAK": 2.01}}, "added_resistance": {"fOhm_m2": {"r²SCAN": 0.19, "PBEsol": 0.2, "LAK": 0.19}, "as_percent_of_the_clean": {"r²SCAN": 10.0, "PBEsol": 10.7, "LAK": 9.3}, "agreement": "Every method has the resistance rise.", "fOhm_m2_on_every_other_k_point": {"r²SCAN": 0.19, "PBEsol": 0.19, "LAK": 0.17}}, "the_boundary": {"about": "In r²SCAN, against the perfect crystal with as many atoms. An atom is disturbed if its dozen or so nearest neighbours lie, as a root mean square, over 0.23 Å from their places on either side, where one of the wrong element counts as missing. Those counts, the distances and the holes are of the host's atoms alone. A guest's neighbours reach to 1.25 times its shortest bond to another element, allowing for the atoms' sizes.", "guests": [{"height_over_the_boundary's_plane_A": 2.7, "neighbours_A": [["Si", 1.73], ["Si", 1.82], ["Ni", 1.91], ["Ni", 1.96]], "Voronoi_volume_A3": 9.3, "Bader_charge_e": -1.58}], "the_guest_in_the_bulk": {"sort": "an added atom, 1.2 Å from a site of Ni, which leaves 1 Ni over 1 Å from any site", "neighbours_A": [["Si", 1.73], ["Si", 1.81], ["Si", 1.81]], "Voronoi_volume_A3": 10.6, "Bader_charge_e": -1.76}, "farthest_that_a_host_atom_moved_A": 0.61, "with_the_guests": {"repeat's_area_A2": 126.4, "excess_volume_A3_per_A2": 0.26, "disturbed_atoms_per_nm2": 53.0, "thickness_of_their_layer_A": 7.9, "change_in_pairs_within_2.52_A_per_nm2": {"Si–Si": 1.6, "Si–Ni": -18.2, "Ni–Ni": 7.9}, "shortest_distances_A": {"Si–Si": {"here": 2.37, "in_the_bulk": 2.65}, "Si–Ni": {"here": 2.15, "in_the_bulk": 2.26}, "Ni–Ni": {"here": 2.37, "in_the_bulk": 2.64}}, "roomiest_hole's_distance_to_its_atoms_A": {"here": 2.17, "in_the_bulk": 1.93}}, "clean": {"repeat's_area_A2": 126.4, "excess_volume_A3_per_A2": 0.2, "disturbed_atoms_per_nm2": 48.3, "thickness_of_their_layer_A": 6.7, "change_in_pairs_within_2.52_A_per_nm2": {"Si–Si": 1.6, "Si–Ni": -14.2, "Ni–Ni": 7.9}, "shortest_distances_A": {"Si–Si": {"here": 2.36, "in_the_bulk": 2.65}, "Si–Ni": {"here": 2.2, "in_the_bulk": 2.26}, "Ni–Ni": {"here": 2.42, "in_the_bulk": 2.64}}, "roomiest_hole's_distance_to_its_atoms_A": {"here": 2.14, "in_the_bulk": 1.93}}}, "structure": {"repeat_in_the_plane_A": [[8.2657, 0.0, 0.0], [-1.4951, 15.2944, 0.0]], "lower_crystal": {"fills_the_heights_below_A": -0.118, "vectors_A": [[8.2657, 0.0, 0.0], [-1.4951, 15.2944, 0.0], [-1.8056, -5.7854, 0.753]], "atoms_A": [["Ni", 1.234, 1.689, 2.041], ["Ni", 3.964, 3.693, -0.242], ["Ni", 5.085, 5.758, 0.972], ["Ni", 2.355, 3.754, 3.254], ["Si", 4.046, 1.32, 0.018], ["Si", 1.943, 3.712, 0.986], ["Si", 2.272, 6.127, 2.994], ["Si", 4.376, 3.735, 2.026]]}, "atoms_between_A": [["Si", 3.992, 1.334, -0.034], ["Si", 2.779, 13.96, 0.034], ["Si", 3.809, 9.488, 0.302], ["Ni", 6.947, 11.559, 0.329], ["Ni", 2.87, 11.595, 0.375], ["Si", 1.228, -0.003, 0.495], ["Ni", 0.71, 13.203, 0.626], ["Ni", 4.884, 13.262, 0.662], ["Si", 0.899, 8.212, 0.795], ["Si", 1.88, 3.711, 0.846], ["Ni", 5.036, 5.77, 0.875], ["Si", 0.807, 10.837, 0.885], ["Ni", 0.942, 5.827, 0.91], ["Ni", 7.112, 7.426, 1.253], ["Ni", 3.015, 7.477, 1.267], ["Si", 6.215, 9.552, 1.371], ["Si", 7.321, 2.39, 1.382], ["Si", 7.145, 5.034, 1.408], ["Ni", 1.783, 15.261, 1.707], ["Ni", 7.468, 0.035, 1.753], ["Si", 6.951, 13.245, 1.856], ["Si", 4.293, 3.724, 1.891], ["Ni", 5.266, 1.631, 1.927], ["Ni", 1.189, 1.709, 1.937], ["Si", 3.904, 14.582, 2.364], ["Si", 4.108, 11.943, 2.393], ["Si", 5.093, 7.437, 2.436], ["Ni", 0.008, 9.504, 2.581], ["Ni", 4.196, 9.558, 2.589], ["Ni", 6.228, 11.223, 2.909], ["Ni", 2.052, 11.165, 2.914], ["Si", 1.121, 13.291, 2.918], ["Si", 2.158, 6.155, 2.937], ["Ni", 6.34, 3.695, 3.093], ["Si", 2.145, 8.798, 3.095], ["Ni", 2.259, 3.777, 3.104], ["Si", 3.208, 1.662, 3.146], ["Ni", 4.293, 5.419, 3.388], ["Ni", 0.098, 5.373, 3.42], ["Si", 7.494, 7.506, 3.557], ["Si", 0.211, 3.001, 3.666], ["Si", 0.488, 0.359, 3.715], ["Si", 0.018, 11.184, 4.107], ["Ni", -0.903, 13.3, 4.121], ["Ni", 3.157, 13.251, 4.14], ["Si", 5.664, 1.66, 4.195], ["Ni", 5.167, 14.88, 4.336], ["Ni", 1.061, 14.947, 4.479], ["Si", 6.304, 5.358, 4.599], ["Si", 5.444, 9.922, 4.647], ["Si", 5.294, 12.538, 4.675], ["Ni", 5.484, 7.535, 4.689], ["Ni", 1.293, 7.468, 4.718], ["Si", 3.484, 4.072, 5.101], ["Si", 3.4, 6.739, 5.114], ["Ni", 3.382, 9.124, 5.169], ["Ni", -0.737, 9.143, 5.201], ["Si", 2.418, 11.255, 5.235], ["Ni", 7.74, 1.65, 5.336], ["Ni", 3.606, 1.736, 5.347], ["Si", 3.147, 14.945, 5.691], ["Ni", 1.409, 3.334, 5.703], ["Si", 0.377, 5.392, 5.722], ["Ni", 5.571, 3.301, 5.731], ["Si", 1.581, 1.075, 6.159], ["Si", 0.415, 13.576, 6.215], ["Ni", 0.322, 11.252, 6.362], ["Ni", 4.503, 11.186, 6.37], ["Si", 1.394, 9.163, 6.409], ["Ni", 6.559, 12.884, 6.584], ["Si", 5.727, 15.097, 6.592], ["Ni", 2.475, 5.405, 6.73], ["Si", 6.776, 7.693, 6.788], ["Ni", 6.579, 5.374, 6.824], ["Ni", 2.539, 12.874, 6.909], ["Si", 7.59, 3.229, 6.919], ["Ni", 4.633, 6.987, 7.001], ["Si", 6.54, 10.378, 7.099], ["Ni", 0.692, 7.131, 7.138], ["Si", 4.564, 1.862, 7.37], ["Si", 4.489, 4.475, 7.448], ["Si", 3.999, 9.217, 7.556], ["Ni", 3.793, 15.038, 7.877], ["Si", 4.708, 12.827, 7.989], ["Si", 1.803, 3.677, 8.121], ["Si", 1.348, 0.103, 8.308], ["Si", 1.384, 11.242, 8.334], ["Si", 2.903, 6.88, 8.363], ["Ni", 5.904, 8.525, 8.696], ["Ni", 2.064, 8.949, 8.707], ["Ni", -0.804, 11.863, 8.709], ["Ni", 6.122, 14.369, 8.729], ["Si", 1.854, 14.236, 8.8], ["Ni", 3.523, 11.176, 8.825], ["Si", 7.218, 4.932, 8.959], ["Si", 6.48, 1.335, 9.026], ["Si", -0.071, 8.039, 9.035], ["Ni", -0.186, 2.892, 9.074], ["Ni", 3.73, 2.982, 9.079], ["Ni", 1.05, 5.746, 9.14], ["Ni", 5.156, 5.821, 9.143], ["Si", 6.244, 10.379, 9.917], ["Ni", 0.497, 10.129, 10.035], ["Ni", 4.517, 0.651, 10.185], ["Ni", 1.371, 12.56, 10.279], ["Ni", 5.49, 12.494, 10.296], ["Ni", 0.294, 0.657, 10.313], ["Si", -0.683, 13.542, 10.383], ["Si", 2.411, 1.549, 10.397], ["Ni", 5.881, 3.653, 10.431], ["Ni", 4.211, 9.517, 10.469], ["Ni", 7.197, 6.659, 10.508], ["Ni", 1.71, 3.736, 10.509], ["Ni", 2.976, 6.779, 10.585], ["Si", 3.821, 4.639, 10.671], ["Si", 5.13, 7.513, 10.718], ["Si", 4.981, 14.858, 10.854], ["Si", 3.462, 11.73, 11.079], ["Si", 2.083, 8.88, 11.135], ["O", 7.23, 9.71, 11.175], ["Si", 7.885, 2.75, 11.299], ["Si", 0.938, 5.821, 11.348], ["Si", 2.426, 14.151, 11.606], ["Si", 5.375, 1.967, 11.839], ["Si", -0.299, 8.225, 11.927], ["Si", 6.771, 5.004, 12.018], ["Si", 1.162, 11.116, 12.03], ["Si", 1.172, 0.14, 12.372], ["Si", 6.439, 12.345, 12.465], ["Ni", 3.297, 0.997, 12.549], ["Ni", 4.432, 13.329, 12.556], ["Ni", 0.316, 13.248, 12.565], ["Si", 2.588, 3.207, 12.566], ["Ni", 7.343, 0.981, 12.661], ["Si", 5.142, 9.262, 12.662], ["Si", 3.897, 6.303, 12.676], ["Ni", 4.687, 4.123, 12.778], ["Ni", 3.109, 10.161, 12.814], ["Ni", 6.039, 7.153, 12.83], ["Ni", 1.829, 7.299, 12.836], ["Ni", 0.536, 4.147, 12.862], ["Ni", -0.977, 10.31, 12.986], ["Ni", 6.633, 14.181, 13.971], ["Ni", 2.451, 14.179, 13.978], ["Ni", 1.222, 1.908, 14.043], ["Ni", 5.311, 1.941, 14.107], ["Ni", 5.243, 11.054, 14.146], ["Ni", 2.619, 5.051, 14.204], ["Si", 4.565, 15.063, 14.228], ["Si", 3.223, 12.029, 14.238], ["Ni", -0.222, 8.116, 14.249], ["Ni", 6.695, 5.029, 14.261], ["Ni", 3.94, 8.054, 14.263], ["Ni", 1.117, 11.128, 14.266], ["Si", 7.427, 2.826, 14.277], ["Si", 0.551, 5.964, 14.4], ["Si", 1.896, 8.976, 14.503], ["Si", 3.242, 1.026, 14.822], ["Si", 0.383, 13.295, 14.833], ["Si", 4.63, 4.121, 15.029], ["Si", 5.991, 7.181, 15.074], ["Si", -0.963, 10.204, 15.136]], "upper_crystal": {"fills_the_heights_above_A": 15.324, "vectors_A": [[-1.3541, -3.0589, 0.0], [6.9116, -3.0589, 0.0], [-3.16, 1.3985, 3.7652]], "atoms_A": [["Ni", 5.522, 14.671, 16.467], ["Ni", 8.253, 11.633, 16.525], ["Ni", 9.374, 11.137, 14.182], ["Ni", 6.644, 14.174, 14.124], ["Si", 8.335, 13.426, 18.102], ["Si", 6.232, 12.528, 15.684], ["Si", 6.562, 12.382, 12.546], ["Si", 8.665, 13.28, 14.965]]}}, "notes_on_the_results": {"doubts": ["Atoms in the middle between the two boundaries lie up to 0.2 Å from the crystal's sites, so the junction is strained where it meets the perfect crystals, and a longer cell may give other values.", "In r²SCAN, PBEsol and LAK: a crystal's potential in the slab strays from its bulk's by over 0.15 eV somewhere, so the slab may be too short."]}, "run_times": ["relaxations of the guest in the boundary's holes, on the learned potential PET-MAD (322 atoms): 2,312 s on 32 vCPUs (AMD EPYC).", "r²SCAN relaxation of the boundary with its guest, in our DFT code (322 atoms): 656 s on 16 vCPUs (AMD EPYC 9755).", "r²SCAN single points of the grains' perfect crystals, in our DFT code (8 atoms): 9 s on one H200.", "r²SCAN relaxation of the clean boundary, in our DFT code (320 atoms): 12 s on one H200.", "relaxations of the guest in the perfect crystal's holes, on the learned potential PET-MAD (145 atoms): 214 s on 32 vCPUs (AMD EPYC).", "r²SCAN relaxation of the guest in the perfect crystal, in our DFT code, 3 runs (145 atoms): 10 to 13 s each on one H200.", "r²SCAN relaxation of the guest in the perfect crystal, in our DFT code (145 atoms): 12 s on one H100.", "r²SCAN single point of the perfect supercell, in our DFT code, 2 runs (144 atoms): 12 to 39 s each on one H200.", "r²SCAN single point of the guest in the perfect crystal, in our DFT code (145 atoms): 78 s on one H200.", "r²SCAN single point of the guest in the perfect crystal, in our DFT code, 3 runs (145 atoms): 72 to 86 s each on one H100.", "PBEsol relaxation of the bulk, in our DFT code (8 atoms): 23 s on 16 vCPUs (AMD EPYC).", "PBEsol single point of the guest in the perfect crystal, in our DFT code (145 atoms): 44 s on one H100.", "PBEsol single point of the perfect supercell, in our DFT code (144 atoms): 33 s on one H200.", "RPBE relaxation of the bulk, in our DFT code (8 atoms): 23 s on 16 vCPUs (AMD EPYC).", "RPBE single point of the guest in the perfect crystal, in our DFT code (145 atoms): 45 s on one H100.", "RPBE single point of the perfect supercell, in our DFT code (144 atoms): 41 s on one H200.", "r²SCAN single point of the bicrystal with its guests, in our DFT code (322 atoms): 1,637 s on 32 vCPUs (AMD EPYC).", "r²SCAN single points of the grains' perfect crystals, in our DFT code (8 atoms): 22 s on one H100.", "PBEsol single point of the bicrystal with its guests, in our DFT code (322 atoms): 910 s on 32 vCPUs (Intel Xeon).", "PBEsol single points of the grains' perfect crystals, in our DFT code (8 atoms): 15 s on one H100.", "RPBE single point of the bicrystal with its guests, in our DFT code, in which at least one calculation stopped for want of memory: 1,172 s on 32 vCPUs (AMD EPYC 9755).", "RPBE single point of the bicrystal with its guests, in our DFT code (322 atoms): 41 s on one H100.", "RPBE single points of the grains' perfect crystals, in our DFT code (8 atoms): 19 s on one H100.", "r²SCAN single point of the bicrystal, in our DFT code (320 atoms): 73 s on one H100.", "PBEsol single point of the bicrystal, in our DFT code (320 atoms): 36 s on one H100.", "RPBE single point of the bicrystal, in our DFT code (320 atoms): 36 s on one H100.", "r²SCAN transmission in our DFT code, 2 runs (481 to 482 atoms): 273 to 275 s each on one H100.", "PBEsol transmission in our DFT code, 2 runs (481 to 482 atoms): 293 to 322 s each on one H100.", "LAK transmission in our DFT code, 2 runs (481 to 482 atoms): 511 to 553 s each on one H100.", "r²SCAN relaxation of the boundary with its guests taken out again, in our DFT code (320 atoms): 591 s on 16 vCPUs (Intel Xeon 6975P-C)."]}